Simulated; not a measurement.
{"step": "CH2CH* → C2H2* + H*", "face": "Rh(111)", "about": "Part of a network of reactions for the thermal atomic layer deposition of Rh on itself. The slab was cut from the crystal at rev-vdW-DF2's lattice (a = 3.811 Å), and is 6.6 Å thick, with its lowest 50% of atoms held. In rev-vdW-DF2's tests of this slab with Cl, CO and an adatom, a finer k-mesh than the energies' moved an energy of adsorption by up to 0.01 eV (0.6%), a wider cell (where the site was the same) by 0.04 eV (2.1%), and more held layers by 0.06 eV (3.0%), where the percentages are of those energies' mean size. The clean slab has no moment in rev-vdW-DF2, but r²SCAN+rVV10 has a magnetic state that is 3 meV an atom lower, which isn't used.", "method": "Plane-wave PAW DFT in our DFT code. rev-vdW-DF2 made the structures and vibrations, from starts that learned potentials proposed, and r²SCAN+rVV10, optB88-vdW and RPBE are single points on those structures. optB88-vdW is close kin to rev-vdW-DF2, so their agreement shows little, and RPBE has no dispersion, so it binds large fragments too weakly. A star marks what is adsorbed. Each fragment is alone in its cell on a clean face, where a film that grows is crowded and rough. Energies are electronic, with no zero-point energy unless they say so. The slab is Rh64, with its lowest 32 atoms held, in a cell of 1.01 nm² by 22.5 Å, with a dipole correction. Its k-mesh is 2×2 shifted for structures and 3×3 shifted for energies, which are extrapolated from a Gaussian smearing of 0.2 eV. Each energy had a search for lower electronic states. rev-vdW-DF2's also tested for a magnet, and the other methods have spin only where it found one. Wavenumbers are with the slab held still, so by the reduced mass the stretch of a bond to one of its atoms is too low, by up to about half where that atom is much the lighter. Reactants and products are each at their lowest found, and apart, from runs that aren't among those timed here. Atoms count as bonded within 1.22 times the sum of their covalent radii plus 0.1 Å, and hollows of different stacking aren't told apart.", "search": "The learned potential PET-MAD began 18 scans and 40 guesses with the bonds half made, and refined the lowest, which it also tried at 24 other places. Another learned potential climbed from 32 copies of the lowest tops. DFT tried 2 of the lowest paths, and a lower one may exist. Moves between sites and conformers are taken to be faster than the step. One calculator jumped between all these structures, which is the likely cause of any warning on its trajectory's energy.", "known_errors": ["Against 15 barriers of small molecules on Ru, Rh, Ir and NiAl, derived from measurements (three are those of functionals that match molecular beams, one of them RPBE), the mean absolute error was 0.41 eV (46% of the mean size) in rev-vdW-DF2, 0.50 (55%) in r²SCAN+rVV10, 0.35 (39%) in optB88-vdW and 0.16 (18%) in RPBE. On average rev-vdW-DF2 put the 7 from the gas 0.56 eV (77%) too low, the 5 splittings on the surface 0.29 eV (31%) too low and the 3 recombinations 0.28 eV (22%) too high. In rev-vdW-DF2, 29 differences between them of over 0.2 eV (0.87 on average) were 58% off, and 86% had the right sign. So rev-vdW-DF2 missed our pass mark (0.2 eV and 25%, with differences under 50% off and 85% right in sign). RPBE met it. Trends between faces are barely tested. No measured case had a halogen, a precursor or a large ligand, or was on Mo or a silicide.", "A random 162 steps were searched again on PET-MAD alone, about three times as hard and from another seed. In rev-vdW-DF2 its top was over 0.1 eV lower (about 14% of a typical barrier) in 24, and that much higher in 11. Only 10 of the lower ones were converged saddles that lead to the products, and those were at most 0.5 eV lower.", "As a test of the program alone, VASP made r²SCAN+rVV10 single points on the same structures for 1099 steps of smaller fragments without spin. Its barriers differed from our DFT code's by a mean 0.004 eV (0.6% of their mean size), and by at most 0.03."], "outcome": "The top is a saddle that was converged on DFT's forces, with a negative curvature along its mode. DFT relaxations from its two sides gave the structures before and after it. Those could stop at 0.05 eV/Å, so either may be a shelf and no true minimum.", "top_above_the_reactants_eV": {"rev-vdW-DF2": 0.22, "r²SCAN+rVV10": 0.21, "optB88-vdW": 0.27, "RPBE": 0.28, "range": "0.07 eV, 29% of their mean size (0.06 eV without RPBE)"}, "reaction_energy_eV": {"rev-vdW-DF2": -0.42, "r²SCAN+rVV10": -0.46, "optB88-vdW": -0.37, "RPBE": -0.35, "range": "0.11 eV, 28% of their mean size (0.09 eV without RPBE)", "signs": "agree"}, "rates": {"about": "By transition-state theory, at kT/h over the highest in free energy of the top and the two sides, with no tunnelling, diffusion or count of equivalent paths. Where two fragments meet, a constant is per site, and is to be multiplied by both coverages. The adsorbate's atoms vibrate harmonically on a rigid slab, with imaginary modes and those under 50 cm⁻¹ raised to that, which understates the entropy of what is loosely bound.", "°C": [200, 300, 400], "forward": {"rev-vdW-DF2_zero_point_change_to_the_top_eV": -0.1, "rev-vdW-DF2_prefactor_over_the_top_at_300_°C_per_s": "5.3e+12", "log10_rate_constant_per_s": {"rev-vdW-DF2": [11.4, 11.7, 11.9], "r²SCAN+rVV10": [11.4, 11.7, 11.9], "optB88-vdW": [10.8, 11.2, 11.5], "RPBE": [10.8, 11.1, 11.4], "range": [0.6, 0.6, 0.5], "range_without_RPBE": [0.6, 0.5, 0.4]}}, "backward": {"rev-vdW-DF2_zero_point_change_to_the_top_eV": 0.01, "rev-vdW-DF2_prefactor_over_the_top_at_300_°C_per_s": "8.8e+12", "log10_rate_constant_per_s": {"rev-vdW-DF2": [6.1, 7.3, 8.2], "r²SCAN+rVV10": [5.7, 7.0, 7.9], "optB88-vdW": [6.0, 7.3, 8.1], "RPBE": [6.2, 7.4, 8.3], "range": [0.5, 0.4, 0.4], "range_without_RPBE": [0.4, 0.3, 0.3]}}}, "in_rev-vdW-DF2": {"apart": {"CH2CH*": "C to 3 Rh; H to 1 Rh; C to 1 Rh", "C2H2*": "C to 2 Rh (×2)", "H*": "H to 3 Rh"}, "along_the_path": {"before": {"eV_against_the_top_on_the_structures_mesh": -0.13, "parting_C3–H4_Å": 1.17, "bonded": "C to 2 Rh (×2); H to 1 Rh"}, "top": {"eV_against_the_top_on_the_structures_mesh": 0.0, "parting_C3–H4_Å": 1.5, "bonded": "C to 2 Rh (×2); H to 1 Rh"}, "after": {"eV_against_the_top_on_the_structures_mesh": -0.65, "parting_C3–H4_Å": 2.86, "bonded": "C to 2 Rh (×2); H to 3 Rh"}}, "at_the_top": {"bonds_to_the_slab_Å": {"C1–Rh(s)": [2.0, 2.14], "C3–Rh(s)": [2.07, 2.17], "H4–Rh(s)": [1.63]}, "own_bonds_Å": {"C1–H2": 1.1, "C1–C3": 1.41, "C3–H5": 1.1}, "bader_charge_e": -0.25, "bader_charges_e": {"C1": -0.22, "H2": 0.07, "C3": -0.21, "H4": 0.03, "H5": 0.08}, "work_function_eV": {"clean": 5.43, "with_it": 4.96}, "d_band_centre_of_the_bonded_atoms_when_clean_eV": -1.77, "largest_move_of_a_slab_atom_Å": 0.14, "wavenumbers_cm-1": "757i 223 265 306 502 511 599 735 856 1011 1131 1208 1863 3005 3022", "structure_Å": "C1 0.00 0.00 1.66; H2 -0.63 0.39 2.46; C3 0.72 -1.21 1.74; H4 2.21 -1.10 1.73; H5 0.63 -1.91 2.58; Rh(s) -0.72 -1.30 0.11; Rh(s) 0.62 1.07 0.09; Rh(s) 2.02 -1.32 0.13"}}, "run_times": ["a search for a fragment's poses with the learned potential PET-MAD (69 atoms): 89 s on 16 vCPUs (AMD EPYC).", "a search for a step's saddles with the learned potential PET-MAD (69 atoms): 479 s on 16 vCPUs (AMD EPYC).", "rev-vdW-DF2 search for a saddle and its ends in our DFT code, with the learned potential PET-MAD choosing the steps (69 atoms): 588 s on 16 vCPUs (AMD EPYC).", "rev-vdW-DF2 relaxation of a slab in our DFT code (64 atoms): 27 s on 16 vCPUs (AMD EPYC).", "rev-vdW-DF2 single point on a slab in our DFT code, with a search for lower electronic states, 3 runs (64 to 69 atoms): 21 to 254 s each on 16 vCPUs (AMD EPYC).", "r²SCAN+rVV10 single point on a slab in our DFT code, with a search for lower electronic states, 2 runs (64 to 69 atoms): 103 to 156 s each on 16 vCPUs (AMD EPYC).", "optB88-vdW single point on a slab in our DFT code, with a search for lower electronic states, 2 runs (64 to 69 atoms): 39 to 43 s each on 16 vCPUs (AMD EPYC).", "RPBE single point on a slab in our DFT code, with a search for lower electronic states, 2 runs (64 to 69 atoms): 26 to 38 s each on 16 vCPUs (AMD EPYC).", "searches for saddles and their ends with a learned potential, and not DFT (69 atoms): 23 s on one shared H100.", "rev-vdW-DF2 force constants of an adsorbate by finite differences in our DFT code (69 atoms): 320 s on 16 vCPUs (AMD EPYC)."]}